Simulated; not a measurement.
{"formula": "Cs2U2TiS6", "space_group": "C2/m", "property": "magnetic ground state among collinear orders", "method": {"name": "r²SCAN+rVV10", "program": "dft", "known_error": "On compounds of Ce, Yb and the actinides in our tests, it told rightly whether a magnet has a net moment or is an antiferromagnet in 29 of 41, and gave moments to 30 of 43 that have no magnetic order. Its competing phases and elements may have used any of our builds. Put on one zero, their energies agreed within 0.13 meV per atom in nine of ten, but about one magnetic run in fifty ended in another state."}, "notes": ["The moments are spins alone, and a site's is that within a sphere whose radius is about 0.4 of its atom's shortest bond.", "A label such as S1 counts that element's sites, in the structure's order.", "The values with spin–orbit coupling rest on a further run, with no atom moved and the spins started along c. All the others leave it out. A small change in an actinide's spin doesn't show that the coupling matters little.", "The polarisation is averaged over about 0.1 eV.", "A partly filled 5f shell has several states in r²SCAN, and a calculation can end in one that is up to 0.1 eV per atom above the lowest, with another gap and another ranking of the magnetic orders.", "The moments on uranium are the spins alone, without the orbital moment, which opposes the spin and is usually as large or larger. The real moments on uranium, and their order, may be quite different, or they may vanish.", "Without a U, r²SCAN+rVV10 can turn an insulating sulfide or selenide with moments into a metal, as r²SCAN did GaV₄S₈ in our tests, though most such metals had no gap in HSE06 either.", "r²SCAN+rVV10 can give a metal moments that are too large, or that the real one lacks, and can choose the wrong order."], "caution": "Some of these results are doubtful; see the notes after them.", "values": {"magnetic_order": "ferromagnetic", "kind_of_order_is_decided_in_this_method": false, "net_moment_μB_per_formula_unit": 6.0, "magnetisation_T": 0.22, "site_moments_μB": {"U": 2.17, "Ti": 0.93, "S1": -0.06, "S2": -0.05}, "spin_polarisation_at_fermi_level_percent": 100, "whole_band_gap_of_the_insulating_spin_eV": 2.92, "with_spin_orbit": {"sizes_of_spin_moments_μB": {"U": 2.02, "Ti": 0.95}, "net_spin_moment_μB_per_formula_unit": 5.77}, "without_it_on_the_same_k_points": {"sizes_of_spin_moments_μB": {"U": 2.17, "Ti": 0.92}, "net_spin_moment_μB_per_formula_unit": 6.0}, "list_of_orders": [{"order": "parallel spins", "energy_meV_per_magnetic_atom": 0}, {"order": "spins opposed in none of the Ti–U pairs at 3.84 Å, none of the U–U pairs at 3.90 Å and all at 8.47 Å", "energy_meV_per_magnetic_atom": 0.1}, {"order": "spins opposed in none of the Ti–U pairs at 3.84 Å, 1/3 of the U–U pairs at 3.90 Å and none at 8.47 Å", "energy_meV_per_magnetic_atom": 27}, {"order": "spins opposed in all of the Ti–U pairs at 3.84 Å, none of the U–U pairs at 3.90 Å and all at 8.47 Å (0.6 μB on Ti)", "energy_meV_per_magnetic_atom": 72}, {"order": "Ti opposed to U (spins opposed in all of the Ti–U pairs at 3.84 Å, none of the U–U pairs at 3.90 Å and none at 8.47 Å) (0.6 μB on Ti)", "energy_meV_per_magnetic_atom": 72}]}, "structure": {"cell": {"a": 6.827, "b": 11.584, "c": 8.492, "beta": 105.63}, "sites": [["Cs", "4g", 0, 0.1683, 0], ["U", "4h", 0, 0.3317, 0.5], ["Ti", "2c", 0, 0, 0.5], ["S", "4i", 0.2522, 0, 0.327], ["S", "8j", 0.2202, 0.1566, 0.6787]], "relaxed_in": "r²SCAN+rVV10", "starting_structure": "a calculated one from the Alexandria database"}, "ground_state": {"method": "r²SCAN+rVV10", "program": "dft", "energy_above_hull_meV_per_atom": 51}, "notes_on_the_results": {"notes": ["By their coarse meshes of k-points, the list's energies can be several meV off.", "The magnetic order is undecided, since the lowest states are too close to rank with confidence. One of them has opposed spins and no net moment, and the values are for another.", "This is the lowest state found from 13 collinear starts. The list's distances and energies, per U or Ti atom, are from rougher runs with fewer k-points, on the structure relaxed from parallel spins. With the full k-points, and relaxed only where that promised a gain, the best other state lies 0.1 meV per U or Ti atom higher. The list leaves out further states, from +60 up.", "It is a half-metal, with its gap in the minority spin. r²SCAN puts the filled 5f levels of uranium too high and the empty ones too low, which can close a gap, and then makes its magnetic order and spin polarisation unreliable."]}}